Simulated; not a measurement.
{"formula": "Li3Ce3NpS8", "space_group": "R-3m", "property": "relaxed structure and formation energy", "method": {"name": "r²SCAN", "program": "dft", "known_error": "On compounds of Pa to Cm in our tests, with or without rVV10, it missed over 50 measured formation enthalpies by 0.07 to 0.08 eV per atom and 147 volumes by 2.2% on average."}, "notes": ["A learned potential took the relaxation's first steps, and DFT finished it. No distortion of lower symmetry was looked for, except any that an order of spins or orbitals brings, so the crystal may be unstable against one.", "The hull is built from a list of measured and predicted phases of these elements, in the same method. Most of those were relaxed by a learned potential and then loosely by DFT, which in a few left the potential's cell as it was.", "In our tests the cohesive energies of Th to Cm missed by up to 1 eV per atom.", "A label such as S1 counts that element's sites, in the structure's order.", "The formation energy is relative to bcc Li, fcc Ce, α-Np and orthorhombic S₈.", "Our list of phases has no other structure of this formula, so none was compared.", "r²SCAN leaves the 4f electron of trivalent Ce at the Fermi level, which can make an insulator a metal. A partly filled 4f shell has several states in r²SCAN, and a calculation can end in one that is up to 0.1 eV per atom above the lowest.", "A partly filled 5f shell has several states in r²SCAN, and a calculation can end in one that is up to 0.1 eV per atom above the lowest, with another gap and another ranking of the magnetic orders.", "The moments on neptunium are the spins alone, without the orbital moment, which opposes the spin and is usually as large or larger. The real moments on neptunium, and their order, may be quite different, or they may vanish.", "Neptunium has no stable isotope, so this crystal is radioactive.", "r²SCAN can choose the wrong magnetic order, or give one to a crystal that really has none.", "The moment on Ce is the spin alone, without the orbital moment, which opposes the spin and is usually larger."], "caution": "Some of these results are doubtful; see the notes after them.", "structure": {"cell": {"a": 8.231, "c": 18.322}, "sites": [["Li", "9d", 0.5, 0, 0.5], ["Ce", "9e", 0.5, 0, 0], ["Np", "3a", 0, 0, 0], ["S", "6c", 0, 0, 0.2487], ["S", "18h", 0.1579, 0.8421, 0.0817]], "relaxed_in": "r²SCAN", "before_relaxation": {"source": "a calculated one from the Alexandria database", "space_group": "R-3m", "cell": {"a": 8.117, "c": 18.311}, "sites": [["Li", "9d", 0.5, 0, 0.5], ["Ce", "9e", 0.5, 0, 0], ["Np", "3a", 0, 0, 0], ["S", "6c", 0, 0, 0.248], ["S", "18h", 0.1614, 0.8386, 0.0815]]}}, "values": {"formation_energy_eV_per_atom": -2.015, "energy_above_hull_meV_per_atom": 52, "cohesive_energy_eV_per_atom": 4.99, "band_gap_eV": 0.23, "gap_is_direct": false, "least_direct_gap_eV": 0.25, "density_g_per_cm3": 4.33, "volume_Å3_per_atom": 23.89, "magnetic_order": "ferromagnetic", "kind_of_order_is_decided_in_this_method": false, "net_moment_μB_per_formula_unit": 6.0, "dimensions_of_bonding": 3, "is_polar": false, "nearest_neighbours_Å": {"Np–S": 2.7, "Li–S": 2.79, "Ce–S": 2.84}, "neighbours": {"Li": "6 S (4 at 2.79 and 2 at 2.81 Å) [LiS₆ octahedron, angles 85 to 95°]", "Ce": "6 S (2 at 2.84 and 4 at 2.86 Å) [CeS₆ octahedron, angles 82 to 98°]", "Np": "6 S at 2.70 Å [NpS₆ octahedron]", "S1": "3 Li at 2.81 Å and 3 Ce at 2.84 Å", "S2": "1 Np at 2.70 Å, 2 Li at 2.79 Å and 2 Ce at 2.86 Å"}, "shortest_distances_of_other_pairs_Å": {"Li–Ce": 3.87, "Li–Np": 3.87}, "lowest_mixture_of_other_formulas": [{"formula": "Ce2NpS5", "space_group": "Pnma", "share_of_atoms": 0.533, "formation_energy_eV_per_atom": -2.264, "structure_is_by_analogy": true}, {"formula": "LiCeS2", "space_group": "Pnma", "share_of_atoms": 0.267, "formation_energy_eV_per_atom": -2.09, "structure_is_by_analogy": true}, {"formula": "Li2S", "space_group": "Fm-3m", "share_of_atoms": 0.2, "formation_energy_eV_per_atom": -1.511, "structure_is_from": "the Materials Project"}], "energy_above_that_mixture_meV_per_atom": 52}, "notes_on_the_results": {"notes": ["Through its 6 S, Li shares edges with 4 Li, 4 Ce and 2 Np, and corners with 6 Ce. Through its 6 S, Ce shares edges with 4 Li, 4 Ce and 2 Np, and corners with 6 Li. Through its 6 S, Np shares edges with 6 Li and 6 Ce.", "The magnetic order is undecided, since the runs disagree on how the lowest states rank.", "The magnetic order is in doubt, since the runs that ranked the orders may have filled the orbitals differently.", "The band gap is indirect, from the zone-boundary point k = (0, 0.5, 1) to the zone-boundary point k = (0.5, 0, 0.5). Both edges of the gap belong to the majority spin. The least direct gap within one spin lies at the zone-boundary point k = (0.5, 0, 0.5). r²SCAN puts the filled 5f levels of neptunium too high and the empty ones too low, so the real gap may be much wider than r²SCAN's. Here k is in the reciprocal axes of the conventional cell.", "Its bands and formation energy have no values with spin–orbit coupling, since the further runs for that didn't find the crystal's gap again, even without the coupling. In r²SCAN their gaps are 0.21 eV with it and none without it, on their own k-mesh."]}, "run_times": {"relaxation_and_ground_state": ["The learned potential PET-OMat, first guess at the structure, which DFT may not use (15 atoms): 7 s on 4 vCPUs (AMD EPYC).", "r²SCAN single point, 2 runs (15 atoms, spin-polarised): 70 s (3×3×3 k-mesh) and 98 s (4×4×4 k-mesh, light settings) on 4 vCPUs (Intel Xeon).", "r²SCAN single point, 11 runs (spin-polarised, light settings): from 34 s (15 atoms, 5×5×5 k-mesh) to 4.8 min (15 atoms, 4×4×4 k-mesh) on 16 vCPUs, summing to 16 min.", "r²SCAN relaxation, 6 runs (15 atoms, spin-polarised): from 43 s (5×5×5 k-mesh, 4 steps) to 40 min (5×5×5 k-mesh, 12 steps) on 16 vCPUs, summing to 62 min.", "r²SCAN relaxation, with its SCF unconverged (15 atoms, 5×5×5 k-mesh, spin-polarised, 1 step): 8.2 min on 16 vCPUs (Intel Xeon).", "r²SCAN single point with band energies, 4 runs (15 atoms, spin-polarised): from 41 s (50 k-points, bands at 13 k-points) to 1.8 min (7×7×7 k-mesh, bands at 64 k-points) on 16 vCPUs, summing to 5.0 min.", "r²SCAN+SOC single point with band energies, 2 runs (15 atoms, 50 k-points): 4.8 min (bands at 13 k-points) and 12 min (with a search for the band edges over many further k-points) on 16 vCPUs (Intel Xeon).", "Together these used 29 vCPU-hours."]}}